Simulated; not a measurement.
{"formula": "Ba2CoUO6", "space_group": "Fm-3m", "property": "relaxed structure and formation energy", "method": {"name": "r²SCAN+U (U = 2.3 eV on Co and 1 eV on uranium)", "program": "dft", "known_error": "On oxides and halides of Ce and uranium in our tests, it missed measured formation enthalpies by 0.04 eV per atom on average."}, "notes": ["The values with spin–orbit coupling rest on a further run, with no atom moved and the spins started along c. All the others leave it out.", "The hull is built from a list of measured and predicted phases of these elements, in the same method. Most of those were relaxed by a learned potential and then loosely by DFT, which in a few left the potential's cell as it was.", "The energies of the metals with a U, and of O₂, F₂ and Cl₂, each have a shift that is fitted to measured formation enthalpies.", "The formation energy is relative to bcc Ba, Co's fitted energy, uranium's fitted energy and O₂'s fitted energy.", "Our list of phases has no other structure of this formula, so none was compared.", "Uranium has no stable isotope, so this crystal is radioactive.", "Its gap is called direct or indirect in the zone of the magnetic cell, which is twice as large as the crystal's primitive cell and folds its bands.", "The formation energy isn't corrected for spin–orbit coupling.", "In our tests on oxides, the gap in r²SCAN with a U missed measured ones by 0.5 eV on average, and was about as often too wide as too narrow.", "With spin–orbit coupling a gap in r²SCAN+U is usually too narrow, so it needn't be nearer the real one than the gap without.", "r²SCAN+U can choose the wrong magnetic order, or give one to a crystal that really has none."], "caution": "Some of these results are doubtful; see the notes after them.", "structure": {"cell": {"a": 8.395}, "sites": [["Ba", "8c", 0.25, 0.25, 0.25], ["Co", "4a", 0, 0, 0], ["U", "4b", 0.5, 0.5, 0.5], ["O", "24e", 0.252, 0, 0]], "relaxed_in": "r²SCAN+U (U = 2.3 eV on Co and 1 eV on uranium)", "before_relaxation": {"source": "a calculated one from the Materials Project", "space_group": "Fm-3m", "cell": {"a": 8.448}, "sites": [["Ba", "8c", 0.25, 0.25, 0.25], ["Co", "4a", 0, 0, 0], ["U", "4b", 0.5, 0.5, 0.5], ["O", "24e", 0.2516, 0, 0]]}}, "values": {"formation_energy_eV_per_atom": -2.954, "energy_above_hull_meV_per_atom": 0, "band_gap_eV": 1.78, "gap_is_direct": true, "least_direct_gap_eV": 1.78, "density_g_per_cm3": 7.5, "volume_Å3_per_atom": 14.79, "magnetic_order": "antiferromagnetic", "kind_of_order_is_decided_in_this_method": true, "net_moment_μB_per_formula_unit": 0.0, "band_gap_with_spin_orbit_eV": 1.53, "dimensions_of_bonding": 3, "is_polar": false, "nearest_neighbours_Å": {"U–O": 2.08, "Co–O": 2.12, "Ba–O": 2.97}, "neighbours": {"Ba": "12 O at 2.97 Å [BaO₁₂ cuboctahedron]", "Co": "6 O at 2.12 Å [CoO₆ octahedron]", "U": "6 O at 2.08 Å [UO₆ octahedron]", "O": "1 U at 2.08 Å, 1 Co at 2.12 Å and 4 Ba at 2.97 Å"}, "shortest_distances_of_other_pairs_Å": {"Ba–Co": 3.64, "Ba–U": 3.64}, "lowest_mixture_of_other_formulas": [{"formula": "Ba2UO5", "space_group": "C2/c", "share_of_atoms": 0.8, "formation_energy_eV_per_atom": -3.363, "structure_is_from": "Alexandria"}, {"formula": "CoO", "space_group": "P6_3mc", "share_of_atoms": 0.2, "formation_energy_eV_per_atom": -1.233, "structure_is_from": "the Materials Project"}], "energy_above_that_mixture_meV_per_atom": -17}, "measured": ["The measured magnetic order of its Co atoms is ferromagnetic, by magnetic susceptibility and specific heat, on a polycrystal, at low temperature (Hinatsu and Doi, Journal of Solid State Chemistry, 2006).", "The measured Curie temperature of its Co atoms is 9.1 K, by magnetic susceptibility and specific heat, on a polycrystal (Hinatsu and Doi, Journal of Solid State Chemistry, 2006).", "A real order can be non-collinear, or repeat over a longer distance than any of the few arrangements that are calculated."], "notes_on_the_results": {"notes": ["A learned potential took the relaxation's first steps, and DFT finished it. Its relaxation looked for no distortion of lower symmetry, except any that an order of spins or orbitals brings. A separate calculation of its harmonic phonons, in the same method, gave an imaginary mode. That may mean that the crystal would distort at 0 K, but in a metal or a magnet it can also be only an error of that calculation. These values are for the structure as given.", "Through its 12 O, Ba shares faces with 6 Ba, 4 Co and 4 U, and corners with 12 Ba. Through its 6 O, Co shares faces with 8 Ba, and corners with 6 U. Through its 6 O, U shares faces with 8 Ba, and corners with 6 Co.", "The CoO in the mixture lies 4 meV per atom below its usual form, which is in space group Fm-3m (COD 1533087).", "Occupations of the d and f shells' natural orbitals, out of 1 for each spin, with U = 2.3 eV on Co and 1 eV on uranium: Co, majority 1.00 × 3, 0.98 × 2 and minority 0.99 × 2, 0.12 × 2, 0.04; U, majority 0.31 × 2, 0.26, 0.15, 0.14 × 2, 0.00 and minority 0.31, 0.26 × 2, 0.15, 0.14 × 2, 0.00.", "The electrons with a U may settle in several states, and this is the lowest that a search found in this cell. The orbitals with a U have less symmetry than the starting structure, and the atoms were free to follow."]}, "run_times": {"relaxation_and_ground_state": ["r²SCAN+U single point, 17 runs: from 6 s (10 atoms, 4×4×4 k-mesh, light settings) to 31 s (10 atoms, 4×4×4 k-mesh, spin-polarised) on 4 vCPUs (AMD EPYC), summing to 4.8 min.", "r²SCAN+U single point (40 atoms, 16 k-points, spin-polarised, light settings): 22 s on 16 vCPUs (AMD EPYC).", "r²SCAN+U search for the lowest filling of the orbitals, 3 runs (spin-polarised, light settings): from 8 s (20 atoms, 8 k-points) to 65 s (10 atoms, 16 k-points) on 4 vCPUs (AMD EPYC), summing to 2.3 min.", "r²SCAN+U relaxation, 3 runs (10 atoms, 4×4×4 k-mesh, spin-polarised): from 46 s (6 steps) to 2.5 min (9 steps) on 4 vCPUs (AMD EPYC), summing to 4.2 min.", "r²SCAN+U relaxation, 2 runs (spin-polarised, 2 steps): 20 s (10 atoms, 320 k-points) and 78 s (20 atoms, 160 k-points) on 16 vCPUs (AMD EPYC).", "r²SCAN+U single point with band energies, 3 runs (20 atoms, spin-polarised): from 16 s (24 k-points, bands at 11 k-points) to 53 s (160 k-points, bands at 97 k-points) on 16 vCPUs (AMD EPYC), summing to 1.8 min.", "r²SCAN+U+SOC single point with band energies, 2 runs (20 atoms, 24 k-points): 96 s (bands at 11 k-points) and 8.6 min (with a search for the band edges over many further k-points) on 16 vCPUs (AMD EPYC).", "Together these used 4.5 vCPU-hours."]}}